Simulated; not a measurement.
{"formula": "WSe2", "space_group": "P6_3/mmc", "property": "a dopant's or impurity's charge states, levels and formation energy", "of": {"defect": "O on Se's site"}, "series": ["Guests on Se's site in WSe2 (P6_3/mmc)", "O on Se's site in different crystals"], "results": {"r²SCAN+rVV10": {"method": {"name": "r²SCAN+rVV10 supercell at one k-point, searched from several starting structures in PBEsol, corrected for its size, and set against HSE06's band edges, with the energies of the states that are stable or nearly so from a larger supercell of 114 atoms at four k-points", "program": "VASP 6.6.1 for the supercells and the alignment of the band edges, and our DFT code for the host's permittivities, gap in HSE06 and competing phases, with our own scripts for the search, the relaxations and the size correction", "known_error": "As it's run here, against 16 measured levels of s and p elements on a site (12 in Si or Ge), this method was 0.09 eV off on average, or 7% of the gap (34% at worst), where guessing mid-gap is 31% off. That passed our mark. It gave no value for 2 more. The tests of the method as it's run here weren't blind: the calculation, and our rules for which values count, were refined after results on those cases had been seen, though nothing was fitted to them. Formation energies were checked only for 8 interstitial 3d metals in Si, and were 0.43 eV (16%) from measured ones on average, and mostly too low.", "formation_energies": "They are VASP's, all raised by 0.05 eV, which is our DFT code's difference from it on single points at a charge of 0, each with its own elements. That is because VASP's PAW files here are lighter."}, "values": {"host_band_gap_in_HSE06_eV": 1.5, "stable_charges": [0], "transition_levels": [], "formation_energy_with_fermi_level_at_valence_band_top_eV": {"0": 0.71}, "formation_energy_with_fermi_level_in_mid_gap_eV": 0.71, "growth_for_these_energies": {"favours_the_defect": "most", "chemical_potentials_from_elements_at_0_K_eV": {"O": -3.22, "Se": -0.92}, "in_equilibrium_with": ["solid WO₂ from the Materials Project"]}}, "bader_charges": {"method": "Bader's partition of r²SCAN+rVV10's density in our DFT code, on VASP's structures and spins, in units of e. They are usually much smaller than formal charges.", "by_the_cell's_charge": {"0": {"guest": -1.14, "atom_that_it_replaces": -0.59, "nearest_neighbours": [{"element": "W", "count": 3, "mean_charge": 1.36, "in_the_perfect_crystal": 1.17}]}}}, "second_code": {"method": "Our DFT code repeated the stable states in r²SCAN+rVV10 as single points on VASP's structures and spins, with its own PAW files and its own energies of the elements. It then searched each for a lower electronic state, with the spin free and the atoms held. The structures, the band edges, any change in a larger supercell and any hydrogen-like estimate are taken from the first calculation, so those aren't checked.", "formation_energy_from_the_elements_in_mid_gap": {"VASP_eV": -1.65, "dft_eV": -1.6, "difference_as_percent": 2.8}, "search_by_charge": {"0": "It found no state more than 0.05 eV lower."}}}, "HSE06": {"method": {"name": "HSE06 supercell at one k-point, with the atoms relaxed from where r²SCAN+rVV10 left them after a search in PBEsol, and corrected for its size, with r²SCAN+rVV10's changes of energy in a larger supercell of 114 atoms at four k-points", "program": "Our DFT code, after the semilocal runs in VASP 6.6.1, with our own scripts for the search, the relaxations and the size correction", "known_error": "As it's run here, against 18 measured levels of s and p elements on a site (13 in Si or Ge), this method was 0.08 eV off on average, or 9% of the gap (36% at worst), and mostly too high, where guessing mid-gap is 32% off. That passed our mark. The tests of the method as it's run here weren't blind: the calculation, and our rules for which values count, were refined after results on those cases had been seen, though nothing was fitted to them."}, "values": {"host_band_gap_eV": 1.51, "stable_charges": [0], "transition_levels": []}}, "DD-RSH-CAM": {"method": {"name": "DD-RSH-CAM supercell at one k-point, with the atoms relaxed from where r²SCAN+rVV10 left them after a search in PBEsol, and corrected for its size, with r²SCAN+rVV10's changes of energy in a larger supercell of 114 atoms at four k-points", "program": "Our DFT code, after the semilocal runs in VASP 6.6.1, with our own scripts for the search, the relaxations and the size correction", "known_error": "As it's run here, against 16 measured levels of s and p elements on a site (13 in Si or Ge), this method was 0.10 eV off on average, or 10% of the gap (42% at worst), and mostly too high, where guessing mid-gap is 31% off. That passed our mark. It gave no value for 2 more. The tests of the method as it's run here weren't blind: the calculation, and our rules for which values count, were refined after results on those cases had been seen, though nothing was fitted to them."}, "values": {"host_band_gap_eV": 1.51, "stable_charges": [0], "transition_levels": []}}}, "agreement": "The functionals r²SCAN+rVV10, HSE06 and DD-RSH-CAM agree that this defect stays neutral, with no donor or acceptor level. These results aren't independent: the hybrids start from r²SCAN+rVV10's structures and spins, or from each other's, and try no other charge, and r²SCAN+rVV10 takes HSE06's band edges.", "formation_energy_from_the_elements_in_mid_gap": {"about": "The guest comes from its element at 0 K, and any atom that it replaces returns to its own, so no compound limits their chemical potentials. The Fermi level is in the middle of HSE06's gap, and each method has its own lowest charge there. The elements have r²SCAN's structures and magnetic orders in each method, but for weak moments and moves worth under 0.05 eV, and any change that r²SCAN found in a larger supercell is added in each. Unless it's noted otherwise, the r²SCAN and rev-vdW-DF2 values are VASP's, shifted by our DFT code's difference from it on single points in r²SCAN. The HSE06 value comes from the same code and supercells as its levels, with no dispersion forces. The rev-vdW-DF2 value comes from single points in VASP on r²SCAN's structures and spins, at each charge within 0.5 eV of the lowest in r²SCAN. HSE06's and rev-vdW-DF2's formation energies haven't been checked against measurements.", "r²SCAN+rVV10": {"program": "VASP, shifted towards our DFT code", "charge": 0, "energy_eV": -1.6}, "HSE06": {"program": "our DFT code", "charge": 0, "energy_eV": -1.28, "by_charge_with_fermi_level_at_valence_band_top_eV": {"0": -1.28}}, "rev-vdW-DF2": {"program": "VASP, shifted towards our DFT code", "charge": 0, "energy_eV": -1.65}, "agreement": {"on_the_sign": "they agree", "spread_eV": 0.37, "spread_as_percent_of_the_mean_size": 25}}, "explaining_quantities": {"about": "These are for the first supercell, and the charges that came out stable, except those whose energy is only an estimate. Each functional relaxes from the last one's structure, and stops once it's predicted to gain under 8 meV more (16 in r²SCAN, after its first step), so distances may be a few hundredths of an Å off its own minimum, or still the last one's. One k-point can split bonds that should be equal, by as much as 6% for a soft centre in a narrow gap, and so a splitting of that size doesn't show a real distortion. A guest's move off its site may be false too. Orbitals are Kohn–Sham ones at the supercell's one k-point, which misses the band edges, and count from that functional's own valence-band top with no correction for the cell's charge, so they aren't transition levels. The nearest atoms needn't all be bonded.", "host_band_edges_on_r²SCAN+rVV10's_structure_with_the_mean_potentials_aligned": {"r²SCAN+rVV10": {"valence_band_top_eV": 0.0, "conduction_band_bottom_eV": 1.12}, "HSE06": {"valence_band_top_eV": -0.2, "conduction_band_bottom_eV": 1.3}}, "host_static_permittivity_in_r²SCAN_principal_values": [6.3, 14.6, 14.6], "r²SCAN+rVV10": {"moments_and_shares": "within VASP's atomic spheres", "nearest_atoms_of_the_replaced_atom_Å": {"W": [2.52, 2.53, 2.53]}, "by_charge": {"0": {"no_atom_moved_in_this_functional": true, "nearest_atoms_Å": {"W": [2.07, 2.08, 2.08]}, "guest_off_its_site_Å": 0.63, "largest_move_of_a_host_atom_Å": 0.15, "the_cell's_moment_μB": 0, "highest_filled_orbital": {"eV": -0.2, "percent_on_the_guest": 2}, "lowest_empty_orbital": {"eV": 1.47, "percent_on_the_guest": 0}}}}, "HSE06": {"moments_and_shares": "Hirshfeld's and Voronoi's, in our DFT code", "nearest_atoms_of_the_replaced_atom_Å": {"W": [2.52, 2.52, 2.52]}, "by_charge": {"0": {"no_atom_moved_in_this_functional": true, "nearest_atoms_Å": {"W": [2.07, 2.07, 2.07]}, "guest_off_its_site_Å": 0.63, "largest_move_of_a_host_atom_Å": 0.15, "the_cell's_moment_μB": 0, "highest_filled_orbital": {"eV": -0.24, "percent_on_the_guest": 2}, "lowest_empty_orbital": {"eV": 1.89, "percent_on_the_guest": 1}}}}, "DD-RSH-CAM": {"moments_and_shares": "Hirshfeld's and Voronoi's, in our DFT code", "nearest_atoms_of_the_replaced_atom_Å": {"W": [2.52, 2.52, 2.52]}, "by_charge": {"0": {"nearest_atoms_Å": {"W": [2.06, 2.06, 2.07]}, "guest_off_its_site_Å": 0.65, "largest_move_of_a_host_atom_Å": 0.15, "the_cell's_moment_μB": 0, "highest_filled_orbital": {"eV": -0.23, "percent_on_the_guest": 2}, "lowest_empty_orbital": {"eV": 1.89, "percent_on_the_guest": 1}}}}}, "structure": {"host": {"relaxed_in": "r²SCAN+rVV10", "relaxed_by": "our DFT code", "cell": {"a": 3.3, "c": 13.151}, "sites": [["W", "2c", "1/3", "2/3", 0.25], ["Se", "4f", "1/3", "2/3", 0.6234]], "starting_structure": "a measured one from the Crystallography Open Database"}, "defect_in_r²SCAN+rVV10": {"supercell_vectors_Å": [[9.9, 0.0, 0.0], [4.95, 8.574, 0.0], [0.0, 0.0, 13.151]], "the_16_nearest_atoms_from_the_guest_by_charge_Å": {"0": [["W", -1.56, -0.89, 1.04], ["W", 1.56, -0.88, 1.04], ["W", 0.01, 1.8, 1.05], ["Se", 0.0, 0.0, 2.83], ["Se", 1.63, -2.8, -0.64], ["Se", -1.62, -2.8, -0.64], ["Se", -1.61, 2.81, -0.64], ["Se", -3.24, 0.0, -0.65], ["Se", 3.25, 0.0, -0.65], ["Se", 1.62, 2.82, -0.64], ["W", 0.01, -3.79, 1.01], ["W", -3.28, 1.92, 1.01], ["W", 3.3, 1.91, 1.01], ["Se", -1.66, -2.84, 2.65], ["Se", 1.67, -2.84, 2.65], ["Se", -1.62, 2.87, 2.65]]}}}, "notes": {"on all the methods": ["Charges from +2 to −2 were calculated, in a supercell of 54 atoms whose images lie 9.9 Å apart. There, at one mean-value k-point, away from Γ, VASP relaxed 19 defect structures with PBEsol, and then, with r²SCAN+rVV10, the best at each charge that the defect held. A relaxation stops, often at its first step in the second functional, once it is predicted to gain under 4 meV more in the first or 8 meV in the second (16 after its first step), and that gain is counted. One that runs out of steps may have up to 50 meV left. The size correction (after Kumagai and Oba) uses a static permittivity of 6.4 to 14.6 by axis. That correction takes the crystal as uniform, and served for the search's comparisons of sites, structures and spins in PBEsol and r²SCAN+rVV10, and for relaxation energies. For the formation energies and levels it was then replaced, in each functional and supercell, by a like correction for a Gaussian charge in a stack of dielectric slabs, one for each layer, with 0.7 Å of vacuum between them and the same overall permittivities. That includes a dipole across the nearest gap between layers, whose size was matched to the far atoms' potentials. None of the tests against measurements used the slabs. Of the structures in PBEsol, 4 began from random distortions, at a charge of 0. Where PBEsol left other forms near the best there, the lowest few were relaxed in r²SCAN+rVV10 too. That stage found no clearly lower state that is counted.", "Each layer's mean position in its plane was held, since in a supercell one defect can make whole layers slide, as it couldn't in a large crystal.", "An electron that might trap itself beside it wasn't sought.", "Only the nearest neighbours are listed, so longer bonds may be left out.", "Every value leaves out spin–orbit coupling, which in r²SCAN+rVV10 narrows the host's gap by 0.08 eV (7%).", "The host was relaxed with its symmetry kept. On a coarser k-mesh that both codes took, VASP's gap with the supercell's PAW files differs from our DFT code's in HSE06 by +0.019 eV (+1.3%), and in DD-RSH-CAM by +0.040 eV (+2.7%).", "DD-RSH-CAM's share of exact exchange comes from the electronic permittivity in r²SCAN, and wasn't made self-consistent. Fitted to the screening in the random-phase approximation on r²SCAN's bands, its inverse range is 1.36 Å⁻¹.", "The search can still miss a lower structure. In 91 settled defects of a random sample, twelve further random starting structures at each charge that they held lowered the least energy at some Fermi level by over 0.1 eV in 11, in r²SCAN's first supercell. The median of those falls was 0.4 eV (17% of the gap), and the largest 1.9 eV. Counting unstable charges too, 27 of 424 states fell by over 0.1 eV. This record's values include no such further random structures.", "To scale any error here, 0.1 eV is 6.7% of this crystal's gap in HSE06. The tests and other runs of ours that the methods' notes cite mostly used earlier builds of the programs."], "on r²SCAN+rVV10": ["Aligned by the mean electrostatic potential, HSE06's valence-band top lies 0.20 eV below r²SCAN+rVV10's, and its conduction-band bottom 0.18 eV above r²SCAN+rVV10's, whose gap is 1.12 eV with the supercell's settings. Unless it is said below, a deep level stays put while those edges move, so its depth changes by that edge's shift.", "With r²SCAN+rVV10, VASP also relaxed the states that are stable or nearly so in a larger supercell, of 114 atoms whose images lie 14.4 Å apart, and corrected them likewise. That changed their energies by −0.05 eV at 0. In that cell they and the perfect crystal were last relaxed with four k-points in place of one, which by itself changed their energies by up to 0.01 eV. The results include those changes, while the structures are the first cell's. Any other charge takes the change of the nearest one that was repeated. Counting from the valence-band top, the first cell alone gave no level in the gap.", "The defect is neutral at every Fermi level, with no level in the gap.", "At a charge of 0, it has 3 W at 2.08 Å, where Se had 3 W at 2.53 Å, and lies 0.6 Å off the site.", "O₂ is taken as no richer than at 1000 K and 1 bar, and all else is at 0 K.", "The chemical potentials rest on energies at 0 K in r²SCAN+rVV10, by our DFT code, of the elements, the host and any competing phases, each relaxed within its symmetry and searched for lower magnetic states in small cells. Those phases were picked from lists of known and predicted crystals by earlier calculations and learned potentials' estimates, so one may have been missed. Unmeasured cells that seem to be only the host with a little of the guest weren't counted.", "The formation energy depends only on the difference between the two chemical potentials, and other pairs may give the same."], "on HSE06": ["Our DFT code then relaxed the perfect cell and one of the defect's structures in HSE06, on the same lattice but without dispersion forces. The perfect cell's atoms moved by up to 0.01 Å, which gained 0.04 eV, and the defect's structures were given the same moves beforehand. The valence-band top and the gap of 1.51 eV are HSE06's by our DFT code for the crystal's own cell, whose atoms were relaxed likewise, but on a k-mesh and with its symmetry kept. That widened the gap by 0.01 eV.", "At each structure's end our DFT code searched for a lower electronic state, with the net spin free. The atoms were held in that search, so it can miss a state that is lower only once they have moved. For the states that count it found none more than 0.03 eV lower.", "With r²SCAN+rVV10, VASP also relaxed the states that are stable or nearly so in a larger supercell, of 114 atoms whose images lie 14.4 Å apart, and corrected them likewise. That changed their energies by −0.05 eV at 0. In that cell they and the perfect crystal were last relaxed with four k-points in place of one, which by itself changed their energies by up to 0.01 eV. HSE06 wasn't run in that cell, and its energies at those charges are given the same changes. Any other charge takes the change of the nearest one that was repeated.", "The defect is neutral at every Fermi level, with no level found in the gap. No positive state was found to be stable in the gap. No negative state was found to be stable in the gap.", "Counting from the valence-band top, the study from r²SCAN+rVV10's energies, in HSE06's gap of 1.50 eV on r²SCAN's structure, has no level in the gap.", "At a charge of 0, it has 3 W at 2.07 Å, where Se had 3 W at 2.52 Å, and lies 0.6 Å off the site.", "The defect's own relaxation in HSE06 gained 0.00 eV at 0."], "on DD-RSH-CAM": ["Our DFT code then relaxed the perfect cell and one of the defect's structures in DD-RSH-CAM, on the same lattice but without dispersion forces. The perfect cell's atoms moved by up to 0.01 Å, which gained 0.02 eV, and the defect's structures were given the same moves beforehand. The valence-band top and the gap of 1.51 eV are DD-RSH-CAM's by our DFT code for the crystal's own cell, whose atoms were relaxed likewise, but on a k-mesh and with its symmetry kept. That widened the gap by 0.01 eV. DD-RSH-CAM's share of exact exchange falls from 100% at short range to 8% at long range, which is the inverse of the crystal's electronic permittivity, and is half way between at 0.4 Å. Where a band edge is made of d levels whose shell isn't full, DD-RSH-CAM's gap can be far too wide: by 1 to 3 eV in the monoxides from MnO to NiO (Liu et al., 2020, J. Phys.: Condens. Matter 32, 015502). In our tests it is 0.7 eV too wide in TiO₂, whose shell is empty, and in LiCoO₂, whose cobalt has no moment, it is 6.5 eV where HSE06 gives 4.2.", "At each structure's end our DFT code searched for a lower electronic state, with the net spin free. The atoms were held in that search, so it can miss a state that is lower only once they have moved. For the states that count it found none more than 0.03 eV lower.", "With r²SCAN+rVV10, VASP also relaxed the states that are stable or nearly so in a larger supercell, of 114 atoms whose images lie 14.4 Å apart, and corrected them likewise. That changed their energies by −0.05 eV at 0. In that cell they and the perfect crystal were last relaxed with four k-points in place of one, which by itself changed their energies by up to 0.01 eV. DD-RSH-CAM wasn't run in that cell, and its energies at those charges are given the same changes. Any other charge takes the change of the nearest one that was repeated.", "The defect is neutral at every Fermi level, with no level found in the gap. No positive state was found to be stable in the gap. No negative state was found to be stable in the gap.", "Counting from the valence-band top, the study from r²SCAN+rVV10's energies, in HSE06's gap of 1.5 eV, has no level in the gap.", "At a charge of 0, it has 3 W at 2.07 Å, where Se had 3 W at 2.52 Å, and lies 0.6 Å off the site.", "The defect's own relaxation in DD-RSH-CAM gained 0.01 eV at 0."]}, "run_times": ["HSE06 single point, with a search for lower states, in our DFT code (54 atoms): 921 s on 8 vCPUs (Intel Xeon).", "HSE06 relaxation, with a search for lower states, in our DFT code (54 atoms): 381 s on 8 vCPUs (AMD EPYC).", "HSE06 band edges of the host in our DFT code, 2 runs (6 atoms): 9 to 44 s each on 16 vCPUs (AMD EPYC, Intel Xeon).", "HSE06 relaxation of the host's own cell in our DFT code (6 atoms): 26 s on 8 vCPUs (Intel Xeon).", "HSE06 relaxation, with a search for lower states, in our DFT code (54 atoms): 26 s on one H200.", "DD-RSH-CAM single point, with a search for lower states, in our DFT code (54 atoms): 947 s on 8 vCPUs (AMD EPYC).", "DD-RSH-CAM relaxation, with a search for lower states, in our DFT code, 2 runs (54 atoms): 438 to 1,126 s each on 8 vCPUs (AMD EPYC, Intel Xeon).", "DD-RSH-CAM band edges of the host in our DFT code, 2 runs (6 atoms): 12 to 24 s each on 16 vCPUs (AMD EPYC, Intel Xeon).", "DD-RSH-CAM relaxation of the host's own cell in our DFT code (6 atoms): 17 s on 8 vCPUs (Intel Xeon).", "HSE06 single point of a reference in our DFT code, 2 runs (2 to 3 atoms): 10 to 26 s each on 8 vCPUs (AMD EPYC).", "r²SCAN+rVV10 single point, with a search for lower states, in our DFT code, 2 runs (54 atoms): 104 to 105 s each on 8 vCPUs (AMD EPYC).", "r²SCAN+rVV10 single point of a reference in our DFT code, 2 runs (2 to 3 atoms): 4 to 19 s each on 8 vCPUs (AMD EPYC)."]}